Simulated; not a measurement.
{"formula": "Ca3AgIn", "space_group": "Cmcm", "property": "optical response and colour of a metal", "method": {"name": "r²SCAN", "program": "dft", "known_error": "In our tests on 21 metals, its reflectance near 633 nm missed the measured one by 4 percentage points in the median, but by 19 to 28 in copper, TiN and AuAl₂, and in an earlier test by 38 in VN."}, "notes": ["The spectrum is that of independent particles, without local fields or spin–orbit coupling. The free electrons' damping isn't calculated, but taken as 0.1 eV. The transitions between bands are smeared by 0.1 eV, and their lifetimes, which would smooth peaks and dips, are left out.", "A reflectance is a flat surface's at normal incidence, and the colour is that of its mirror reflection in daylight. They and ε are means over polarisations. The film is free-standing and has that mean ε, and the sunlight is AM1.5G. The sphere is far smaller than the wavelength, and a value for a range is a mean over photon energy. The dip is the lowest clear local minimum from 390 to 750 nm, and its place is only rough.", "r²SCAN puts the filled d bands of Ag too high, so any transitions from them begin too low, in a true metal by some tenths of an eV.", "The lowest plasmon is taken as the first energy at which ε₁ rises through zero with an ε₂ under 2, or under 5 if that zero is sharp. The strongest peak of energy loss can lie far higher. Over 8 eV ε₁ often grazes zero, so the plasmon can be many eV wide, and another zero could have counted. Its energy hasn't been tested against measurement."], "values": {"unscreened_plasma_energy_of_free_electrons_eV": 4.03, "least_unscreened_plasma_energy_over_polarisations_eV": 3.32, "polarisation_of_plasmon_and_onset": "along c", "lowest_plasmon_eV": 10.11, "interband_onset_eV": null, "reflectance_percent": {"450 nm": 37, "550 nm": 61, "633 nm": 74, "650 nm": 75}, "permittivity_at_633_nm": {"ε1": -8.7, "ε2": 5.4}, "dip_in_reflectance": {"wavelength_nm": 460, "reflectance_percent": 37}, "interband_ε2": {"0.5 eV": 77, "0.75 eV": 37, "1 eV": 24, "1.25 eV": 19, "1.5 eV": 12, "2 eV": 4.9, "3 eV": 5.5, "5 eV": 3.7}, "plasmonic_quality_−ε1/ε2_at_633_nm": 1.6, "colour_CIELAB": {"L*": 82, "a*": 7, "b*": 24, "C*": 25}, "sunlight_absorbed_by_an_opaque_piece_percent": 33, "daylight_through_a_10_nm_film_percent": 61, "width_of_hyperbolic_range_eV": 0.0, "absorption_of_a_small_sphere_in_water_um2_per_um3": {"400 to 700 nm": 43, "700 to 1350 nm": 5.3}, "mean_interband_ε2_from_800_to_2500_nm": 29}, "structure": {"cell": {"a": 5.372, "b": 20.857, "c": 5.36}, "sites": [["Ca", "4c", 0, 0.072, 0.25], ["Ca", "4c", 0, 0.2492, 0.25], ["Ca", "4c", 0, 0.4261, 0.25], ["Ag", "4c", 0, 0.66, 0.25], ["In", "4c", 0, 0.842, 0.25]], "relaxed_in": "r²SCAN", "starting_structure": "a calculated one from the Alexandria database"}, "ground_state": {"method": "r²SCAN", "program": "dft", "energy_above_hull_meV_per_atom": 60, "magnetic_order": "none"}, "notes_on_the_results": {"notes": ["The free electrons' plasma energy is 4.03 eV (4.2 along a, 3.3 along b and 4.5 along c). The plasmon is given for light polarised along c, where the crystal conducts best. With the transitions between bands, the lowest plasmon lies at 10.11 eV, where that polarisation's ε₁ rises through zero and ε₂, with the free electrons' part, is 0.34.", "Up to 8 eV, the mean ε₂ of the transitions between bands has a local peak of 5.9 at 3.1 eV. For light polarised along c, the ε₂ of the transitions between bands is already over 1 at 0.3 eV, the lowest energy that is looked at, so no onset is given. A clear window, in which it stays under 1 just above the plasmon, is looked for only where the plasmon lies under 5 eV.", "At 633 nm, depending on the polarisation, it reflects 72% along a, 79% along b and 70% along c, a contrast of 9 points.", "Between 0.5 and 5 eV, a small sphere of it in water absorbs with its most prominent peak at 2.30 eV, where its cross-section for each volume is 68 μm² per μm³ and ε is −3.6 + 2.8i for the polarisation that absorbs most. By 5 eV that cross-section has risen further, to 97. The sphere's plasmon needs ε₁ near −3.5 and a small ε₂.", "From 4.39 eV to 4.62 eV, ε₁ is negative for one polarisation and positive for another, and that is the widest of several such stretches. But to count as hyperbolic it has to be larger in size than ε₂ in both, and no such range is 0.05 eV wide. Within that stretch it comes nearest at 4.48 eV, where ε is −0.25 + 3.4i along a, 0.17 + 3.9i along b and 0.00 + 3.6i along c."]}, "run_times": {"this_property": ["r²SCAN single point with independent-particle optics (10 atoms, 224 k-points, 112-point k-mesh for the optics, 176 bands, k·p interpolation between the k-points): 1.9 min on 4 vCPUs (AMD EPYC)."]}}